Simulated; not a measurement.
{"formula": "Ba2YCu5S6", "space_group": "C2/m", "property": "surface energy and band edges", "of": {"face": "(1 0 -1)", "termination": "Cu, with 2 S at 0.74 Å beneath it as cut"}, "method": {"name": "r²SCAN on a slab, with HSE06 for the band edges that are marked so", "program": "dft", "known_error": "In our tests on ten faces, ionisation energies were on average 0.4 eV off in HSE06 and 0.8 in r²SCAN, and up to 1.1 and 1.7 too low (MgO), and seven faces' affinities 0.3 and 0.4 eV off on average, and up to 0.9 and 1.2; the surface energy is untested."}, "notes": ["The cut isn't flat, but goes round some atoms.", "The slab is bare and stoichiometric. A learned potential (PET-OMat) chose its cut and starting positions, from which r²SCAN relaxed it, with its middle held. A reconstruction may have been missed.", "The remaining notes are on the crystal's structure and ground state.", "r²SCAN puts Cu's and Ag's filled d levels too high, so such a compound's gap is typically 0.6 to 1.1 eV too narrow, and can close."], "caution": "Some of these results are doubtful; see the notes after them.", "values": {"surface_energy_J_per_m2": 0.45, "ionisation_energy_eV": 4.86, "electron_affinity_eV": 3.77, "ionisation_energy_hse06_eV": 5.48, "electron_affinity_hse06_eV": 3.64, "gap_at_face_eV": 1.1, "tensile_surface_stress_averaged_over_directions_N_per_m": 0.1, "outer_atoms_move_out_from_slab_middle_A": {"Cu": -0.37}}, "structure": {"cell": {"a": 13.781, "b": 4.022, "c": 10.189, "beta": 91.82}, "sites": [["Ba", "4i", 0.2597, 0, 0.7712], ["Y", "2a", 0, 0, 0], ["Cu", "2d", 0, 0.5, 0.5], ["Cu", "4i", 0.114, 0, 0.4717], ["Cu", "4i", 0.4697, 0, 0.2486], ["S", "4i", 0.0633, 0, 0.2559], ["S", "4i", 0.3498, 0, 0.427], ["S", "4i", 0.3708, 0, 0.0586]], "relaxed_in": "r²SCAN", "starting_structure": "a guess, made by putting other elements into another crystal's structure, and relaxing or resizing it with learned potentials", "slab": {"atoms": 70, "thickness_A": 20.8, "surface_cell": {"a": 4.02, "b": 16.88, "gamma": 90.0}}}, "ground_state": {"method": "r²SCAN", "program": "dft", "energy_above_hull_meV_per_atom": 5, "magnetic_order": "none"}, "notes_on_the_results": {"notes": ["Relaxing forms new Cu–S bonds of 2.40 Å in place of severed ones.", "It moves Cu atoms by up to 1.4 Å, so the values are of a face that has rearranged, and may no longer end as it was cut.", "The cut breaks 5.9 Ba–S (3.24 Å) and 5.9 Cu–S (2.29 to 2.50 Å) bonds per nm², besides 2.9 Ba–S (3.76 Å) and 2.9 Cu–Cu (2.58 Å) contacts, for the two new faces together."]}, "run_times": {"this_property": ["The learned potential PET-OMat, first guess at the structure, which DFT may not use (14 atoms): 9 s on 4 vCPUs (AMD EPYC).", "The learned potential PET-OMat, screening and relaxations of candidate slabs, 4 runs (at most 128 atoms): from 67 s (1 face) to 9.2 min (16 faces) on 16 vCPUs (AMD EPYC), summing to 13 min.", "r²SCAN relaxation in a fixed cell, 6 runs (cell with vacuum): from 24 s (42 atoms, 4 k-points, 5 steps) to 1.9 min (126 atoms, 4 k-points, 8 steps) on 16 vCPUs (AMD EPYC), summing to 5.6 min.", "r²SCAN single point, 10 runs: from 13 s (28 atoms, 21 k-points, cell with vacuum) to 3.4 min (42 atoms, 112 k-points, cell with vacuum) on 16 vCPUs (AMD EPYC), summing to 9.6 min.", "r²SCAN single point, 6 runs: from 11 s (14 atoms, 48 k-points) to 36 s (28 atoms, 8 k-points, cell with vacuum) on 4 vCPUs (AMD EPYC), summing to 2.3 min.", "r²SCAN single point with band energies, 3 runs (cell with vacuum): from 42 s (42 atoms, 21 k-points, bands at 21 k-points) to 3.1 min (126 atoms, 4 k-points, bands at 14 k-points) on 16 vCPUs (AMD EPYC), summing to 5.6 min.", "r²SCAN single point with band energies, 2 runs (14 atoms, bands at 1 k-point): 10 s (24 k-points) and 13 s (60 k-points) on 4 vCPUs (AMD EPYC).", "HSE06 single point with band energies (14 atoms, 60 k-points, bands at 3 k-points): 35 s on 16 vCPUs (AMD EPYC).", "HSE06 single point, 3 runs (cell with vacuum): from 49 s (42 atoms, 3 k-points) to 3.9 min (84 atoms, 2 k-points) on 16 vCPUs (AMD EPYC), summing to 6.0 min.", "Together these used 11 vCPU-hours.", "These runs were for 4 cuts of its faces together."]}}